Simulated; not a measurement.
{"formula": "Rb2LiVBr6", "space_group": "C2/m", "property": "orbital make-up of the electronic states", "method": {"name": "r²SCAN+U+rVV10 (U = 1 eV on V), with Löwdin's projections of the states", "program": "our DFT code", "known_error": "In our tests on eleven compounds of Cr to Ni, VASP's U, which acts on other orbitals than our DFT code's, gave the d states 1 to 9 points more of the valence edge, in one made the lowest empty state another band's, and moved the d states' centre up by up to 0.4 eV and the anion's p down by up to 0.6 in the five where those were compared, while another choice of orbitals often changes a share by 10 to 60% of itself."}, "notes": ["Our DFT code projects the states on free atoms' orbitals, made orthogonal by Löwdin's method, and our own script averages over energy, so counts and shares are approximate.", "A shell's centre is the mean energy of the middle 80% of its filled states, over all its element's atoms, and its marks are the means around their 10% and 90% points. Its count includes its share of the bonds, so a formally empty shell has one too.", "Energies are from the valence-band top, and states are counted down to −17 eV. A shell may have gaps between its marks, so its centre is a mean and needn't be a level. Weight in a distant band can pull a mark far out, and the centre too.", "The U lowers the filled states of the shell that it acts on and raises the empty ones, so these figures depend on its size.", "The shares of the highest filled and the lowest empty state are means over any states that are degenerate with them. Those within 0.3 eV can differ, since a flatter band nearby can outweigh that state.", "The rest of the states lies in shells that aren't named, such as most elements' outer s, or in no orbital, as between the atoms. Most metals' empty p shells aren't projected on, so their neighbours' counts and shares take in part of that weight.", "These states are calculated without spin–orbit coupling, which would split Br 4p and Rb 4p.", "The remaining notes are on the crystal's structure and ground state.", "In our tests on five chlorides and bromides, the gap in r²SCAN with a U was up to 1.5 eV too narrow.", "r²SCAN+U+rVV10 can choose the wrong magnetic order, or give one to a crystal that really has none.", "With a U, an order of the d orbitals can distort a crystal far more than it really does."], "caution": "The crystal's structure or ground state is in some doubt; see the notes after the results.", "values": {"filled_shells": {"Rb 4p": {"electrons_per_atom": 6.0, "centre_eV": -9.59, "lower_mark_eV": -9.6, "upper_mark_eV": -9.6}, "V 3d": {"electrons_per_atom": 3.5, "centre_eV": -1.58, "lower_mark_eV": -3.6, "upper_mark_eV": -0.1}, "Br 4p": {"electrons_per_atom": 5.6, "centre_eV": -1.71, "lower_mark_eV": -3.1, "upper_mark_eV": -0.5}}, "shares_within_0.3_eV_of_the_valence_band_top_percent": {"V 3d": 53, "Br 4p": 45, "the rest": 1}, "shares_within_0.3_eV_of_the_conduction_band_bottom_percent": {"V 3d": 86, "Br 4p": 13, "the rest": 1}, "shares_of_the_highest_filled_state_percent": {"V 3d": 55, "Br 4p": 44, "the rest": 1}, "shares_of_the_lowest_empty_state_percent": {"V 3d": 86, "Br 4p": 12, "the rest": 1}}, "structure": {"cell": {"a": 12.657, "b": 7.33, "c": 6.323, "beta": 94.07}, "sites": [["Rb", "4i", 0.3307, 0, 0.2603], ["Li", "2a", 0, 0, 0], ["V", "2c", 0, 0, 0.5], ["Br", "4i", 0.1646, 0, 0.7613], ["Br", "8j", 0.0812, 0.2452, 0.2766]], "relaxed_in": "r²SCAN+U+rVV10 (U = 1 eV on V)", "starting_structure": "a calculated one, made by putting other elements into a structure from the Materials Project or the Crystallography Open Database and relaxing it with the learned potential PET-OMat"}, "ground_state": {"method": "r²SCAN+U+rVV10", "program": "our DFT code", "energy_above_hull_meV_per_atom": 0, "magnetic_order": "antiferromagnetic"}, "notes_on_the_results": {"notes": ["The highest energy at which Rb 4p holds most of the states is −9.50 eV, and the next band begins 5.45 eV above that.", "The remaining notes are on the crystal's structure and ground state.", "The crystal's relaxation began in space group P-3m1 with 10 atoms in the primitive cell, and didn't keep that symmetry.", "The electrons with a U may settle in several states, and this is the lowest that a search found in this cell."]}, "run_times": {"this_property": ["Our DFT code, r²SCAN+U+rVV10 single point with density of states (20 atoms, 36 k-points, 378-point k-mesh for the density of states, spin-polarised): 3.3 min on 16 vCPUs (Intel Xeon)."]}}